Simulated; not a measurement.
{"formula": "RaPbSn", "space_group": "P3m1", "property": "effective masses", "method": {"name": "r²SCAN without spin–orbit coupling or phonons, as the bare bands' conductivity masses, averaged over each edge's carriers at 300 K", "program": "The DFT code and BoltzTraP2 26.3.1", "known_error": "In our tests on two lead chalcogenides, of whose gaps spin–orbit coupling takes much, masses without it were about four times the measured ones or more."}, "notes": ["A carrier's mass is the harmonic mean over directions.", "The distance to the next band is the least at one k-point, among the states within 0.1 eV of the edge.", "Coordinates of k are in the reciprocal axes of the conventional cell.", "The remaining notes are on the crystal's structure and ground state.", "Nearly all the compounds of Ra from which the hull is built are copies of like elements' compounds, so a missing competing phase is likelier than usual.", "Without spin–orbit coupling, the gap in r²SCAN of a compound of Pb, Bi or Po can be far wider than the real one, as it is in PbTe and Bi₂Te₃.", "With spin–orbit coupling a gap in r²SCAN is usually too narrow, so it needn't be nearer the real one than the gap without."], "caution": "Some of these results are doubtful; see the notes after them.", "structure": {"cell": {"a": 4.86, "c": 5.771}, "sites": [["Ra", "1a", 0, 0, 0], ["Pb", "1b", "1/3", "2/3", 0.4029], ["Sn", "1c", "2/3", "1/3", 0.61]], "relaxed_in": "r²SCAN", "starting_structure": "a guess, made by putting other elements into another crystal's structure, with its cell estimated from like compounds, by learned potentials and a fit to DFT's volumes"}, "values": {"electron_mass_mₑ": 0.13, "electron_masses_by_direction_mₑ": {"in the ab plane": 0.11, "along c": 0.18}, "electron_density_of_states_mass_mₑ": 0.69, "effective_density_of_conduction_states_at_300_K_per_cm3": 1.4e+19, "conduction_bottom_at": "near k = (0.28, 0, 0.13)", "distance_to_the_next_conduction_band_eV": 0.8, "hole_mass_mₑ": 0.098, "hole_masses_by_direction_mₑ": {"in the ab plane": 0.076, "along c": 0.23}, "hole_density_of_states_mass_mₑ": 1.1, "effective_density_of_valence_states_at_300_K_per_cm3": 2.8e+19, "valence_top_at": "near k = (0.12, 0.03, 0.33)", "distance_to_the_next_valence_band_eV": 0.85}, "ground_state": {"method": "r²SCAN", "program": "dft", "energy_above_hull_meV_per_atom": 7, "magnetic_order": "none"}, "notes_on_the_results": {"notes": ["Spin–orbit coupling, which is left out, takes much of HSE06's gap, so the real masses may be far from these, and even several times lighter.", "HSE06 puts the valence top near k = (0.06, 0.06, 0.5), so the holes' masses may differ from these.", "With spin–orbit coupling HSE06 leaves little or no gap, so the real crystal may be a semimetal without these band edges."]}, "run_times": {"this_property": ["r²SCAN single point with band energies, 7 runs (3 atoms, 243 k-points): from 8 s (bands at 1 k-point) to 37 s (bands at 320 k-points) on 4 vCPUs (Intel Xeon), summing to 2.9 min.", "BoltzTraP2, band interpolation and Boltzmann transport (3 atoms, 2 bands, 594 irreducible k-points): 39 s on 4 vCPUs (AMD EPYC).", "Together these used 14 vCPU-minutes."]}}